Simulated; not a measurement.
{"formula": "ZrIrIn", "space_group": "P-62m", "property": "relaxed structure and formation energy", "method": {"name": "r²SCAN", "program": "dft", "known_error": "On alloys and other crystals with few anions or none in our tests, it missed measured formation enthalpies by 0.05 eV per atom and volumes by 1.5% on average. Its competing phases and elements may have used any of our builds. Put on one zero, their energies agreed within 0.13 meV per atom in nine of ten, but about one magnetic run in fifty ended in another state."}, "notes": ["A learned potential took the relaxation's first steps, and DFT finished it. No distortion of lower symmetry was looked for, except any that an order of spins or orbitals brings, so the crystal may be unstable against one.", "The values with spin–orbit coupling rest on a further run, with no atom moved and the spins started along c. All the others leave it out.", "The hull is built from a list of measured and predicted phases of these elements, in the same method. Most of those were relaxed by a learned potential and then loosely by DFT, which in a few left the potential's cell as it was.", "In our tests the cohesive energies of 22 transition metals missed by 0.4 eV per atom on average, and a compound carries its elements' errors in proportion.", "The states at the Fermi level are averaged over about 0.1 eV.", "A label such as Ir1 counts that element's sites, in the structure's order.", "The formation energy is relative to ω-Zr (lower in r²SCAN than its usual form), fcc Ir and tetragonal In.", "Our list of phases has no other structure of this formula, so none was compared."], "caution": "Some of these results are doubtful; see the notes after them.", "values": {"formation_energy_eV_per_atom": -0.728, "energy_above_hull_meV_per_atom": 4, "cohesive_energy_eV_per_atom": 5.8, "band_gap_eV": 0.0, "states_at_fermi_level_per_eV_per_atom": 0.29, "unenhanced_sommerfeld_coefficient_mJ_per_K2_per_mol_of_atoms": 0.69, "density_g_per_cm3": 11.68, "volume_Å3_per_atom": 18.88, "magnetic_order": "ferromagnetic", "kind_of_order_is_decided_in_this_method": false, "net_moment_μB_per_formula_unit": 0.08, "formation_energy_with_spin_orbit_eV_per_atom": -0.727, "band_gap_with_spin_orbit_eV": 0.0, "states_at_fermi_level_with_spin_orbit_per_eV_per_atom": 0.22, "dimensions_of_bonding": 3, "is_polar": false, "nearest_neighbours_Å": {"Ir–In": 2.71, "Zr–Ir": 2.9}, "neighbours": {"Zr": "5 Ir (4 at 2.90 and 1 at 3.00 Å), 6 In (2 at 3.04 and 4 at 3.15 Å) and 2 Zr at 3.32 Å", "Ir1": "6 In at 2.71 Å and 3 Zr at 3.00 Å", "Ir2": "3 In at 2.80 Å, 6 Zr at 2.90 Å and 2 Ir at 3.32 Å", "In": "4 Ir (2 at 2.71 and 2 at 2.80 Å), 6 Zr (2 at 3.04 and 4 at 3.15 Å) and 2 In at 3.32 Å"}, "lowest_mixture_of_other_formulas": [{"formula": "Zr3Ir2In3", "space_group": "P-62m", "share_of_atoms": 0.667, "formation_energy_eV_per_atom": -0.732, "structure_is_from": "OQMD"}, {"formula": "Ir2ZrIn", "space_group": "I4/mmm", "share_of_atoms": 0.333, "formation_energy_eV_per_atom": -0.729, "structure_is_from": "OQMD"}], "energy_above_that_mixture_meV_per_atom": 4}, "structure": {"cell": {"a": 7.683, "c": 3.324}, "sites": [["Zr", "3f", 0.3903, 0, 0], ["Ir", "1a", 0, 0, 0], ["Ir", "2d", "1/3", "2/3", 0.5], ["In", "3g", 0.7216, 0, 0.5]], "relaxed_in": "r²SCAN", "before_relaxation": {"source": "a calculated one from the Open Quantum Materials Database", "space_group": "P-62m", "cell": {"a": 7.678, "c": 3.389}, "sites": [["Zr", "3f", 0.391, 0, 0], ["Ir", "1a", 0, 0, 0], ["Ir", "2d", "1/3", "2/3", 0.5], ["In", "3g", 0.7229, 0, 0.5]]}}, "notes_on_the_results": {"notes": ["The relaxed crystal is itself among the listed phases, one from OQMD.", "The magnetic order is undecided, since the lowest states are too close to rank with confidence. DFT often gives a metal weak moments that the real one lacks, so this one's may not be real.", "Its electrons could fill whole bands, but these overlap the next by at least 0.73 eV."]}, "run_times": {"relaxation_and_ground_state": ["The learned potential PET-MAD, first guess at the structure, which DFT may not use (9 atoms): 8 s on 4 vCPUs (AMD EPYC).", "r²SCAN single point, 8 runs (9 atoms): from 10 s (275 k-points, light settings) to 69 s (720 k-points, spin-polarised) on 4 vCPUs (AMD EPYC), summing to 4.1 min.", "r²SCAN single point, 5 runs (spin-polarised): from 19 s (18 atoms, 150 k-points, light settings) to 57 s (18 atoms, 360 k-points) on 16 vCPUs (AMD EPYC), summing to 3.1 min.", "r²SCAN relaxation (9 atoms, 275 k-points, spin-polarised, 5 steps): 17 s on 16 vCPUs (AMD EPYC).", "r²SCAN single point with band energies (9 atoms, 720 k-points, bands at 144 k-points, spin-polarised): 29 s on 16 vCPUs (AMD EPYC).", "r²SCAN single point with density of states (9 atoms, 144 k-points, 1,152-point k-mesh for the density of states, spin-polarised): 14 s on 16 vCPUs (AMD EPYC).", "r²SCAN+SOC single point with density of states (9 atoms, 144 k-points, 1,152-point k-mesh for the density of states): 38 s on 16 vCPUs (AMD EPYC).", "Together these used 92 vCPU-minutes."]}}